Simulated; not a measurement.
{"formula": "Fe4Ir5Ga", "space_group": "P4/mmm", "property": "plasma frequency and Fermi velocity", "method": {"name": "r²SCAN", "program": "The DFT code and BoltzTraP2 26.3.1", "known_error": "In our tests on 28 metals, its plasma frequencies missed the measured ones by 13% in the median and were mostly too high, most of all in the magnets Fe and FeSn, at 1.7 and 2.6 times the measured."}, "notes": ["BoltzTraP2 interpolated the bands from 3582 irreducible k-points. The sums over the Fermi surface are at 300 K, without spin–orbit coupling. The plasma frequency is Drude's, unscreened. All electrons are taken to have one mean free path λ, which isn't calculated. Correlations that make electrons heavier are left out.", "These are the figures of the magnetic order that is given, and can change much with that order.", "The remaining notes are on the crystal's structure and ground state.", "r²SCAN puts the magnetic metals Cr, Fe and Co too low in energy beside many of their compounds, so one that has been made can seem unstable, most of all where that element is among its competing phases.", "r²SCAN can give a metal moments that are too large, or that the real one lacks, and can choose the wrong order."], "caution": "The crystal's structure or ground state is in some doubt; see the notes after the results.", "values": {"plasma_frequency_eV": 1.6, "rms_fermi_velocity_1e5_m_per_s": 2.41, "resistivity_times_mean_free_path_1e-16_ohm_m2": 55.1, "lowest_plasma_frequency_eV": 0.97, "highest_plasma_frequency_eV": 1.84, "resistivity_times_mean_free_path_along_best_axis_1e-16_ohm_m2": 41.6, "resistivity_times_mean_free_path_along_worst_axis_1e-16_ohm_m2": 158}, "structure": {"cell": {"a": 2.998, "c": 14.997}, "sites": [["Fe", "2g", 0, 0, 0.0992], ["Fe", "2g", 0, 0, 0.2974], ["Ir", "1c", 0.5, 0.5, 0], ["Ir", "2h", 0.5, 0.5, 0.199], ["Ir", "2h", 0.5, 0.5, 0.4], ["Ga", "1b", 0, 0, 0.5]], "relaxed_in": "r²SCAN", "starting_structure": "a calculated one from the Alexandria database"}, "ground_state": {"method": "r²SCAN", "program": "dft", "energy_above_hull_meV_per_atom": 14, "magnetic_order": "antiferromagnetic"}, "notes_on_the_results": {"notes": ["The plasma frequency is 1.84 eV in the ab plane and 0.97 along c, with a root mean square of 1.60. On their own k-mesh, these sums have 0.23 states per eV and atom at the Fermi level.", "The resistivity times λ is 41.6 × 10⁻¹⁶ Ω m² in the ab plane and 158 along c, with a harmonic mean of 55.1.", "The remaining notes are on the crystal's structure and ground state.", "The crystal's relaxation moved far from the starting structure."]}, "run_times": {"this_property": ["r²SCAN single point with band energies, 32 runs (20 atoms, 324 k-points, spin-polarised): from 22 s (bands at 35 k-points) to 3.2 min (bands at 298 k-points) on 16 vCPUs, summing to 40 min.", "BoltzTraP2, band interpolation and Boltzmann transport, 5 runs (20 atoms, 32 bands): from 5 s (35 irreducible k-points) to 21 s (1,300 irreducible k-points) on 4 vCPUs (Intel Xeon), summing to 51 s.", "BoltzTraP2, band interpolation and Boltzmann transport (20 atoms, 32 bands, 3,582 irreducible k-points): 73 s on 32 vCPUs (Intel Xeon).", "Together these used 11 vCPU-hours."]}}